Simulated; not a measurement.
{"material": "amorphous SiO₂/largely crystalline HfO₂ with an oxide layer of 50% Ge and 50% Ra", "family": "dipole layers between amorphous silica and largely crystalline hafnia", "design": {"dopant": "Ra", "codopant": "Ge", "share": 50}, "added_cations_1e14_per_cm2": {"Ge": 3.63, "Ra": 3.63}, "method": "Learned potentials made this structure. NEP89 quenched the two films, and PET-MAD relaxed them, and then, with every mass set to 25 u, melted the middle of the stack at 5000 K, held it at 3200 K for 4.5 ps, cooled it to 1400 K in 9 ps and then to 100 K, and relaxed it. r²SCAN at 500 eV (PAW, Γ point, dipole correction) then relaxed it for up to 12 steps, towards 0.12 eV/Å. Atoms tagged 0 stayed where the potentials put them, and those tagged 2 moved as one body. The undoped stacks' and crystalline oxides' values were calculated beforehand in the DFT code, with the same PAW files. A threshold shift is the vacuum step of a blank, which is the same stack with a layer of HfO₂, less this stack's.", "check_against_measurements": "This method missed its check: for six elements, differences between mean shifts were 0.32 V off, where 0.25 was allowed and predicting no change gives 0.44. That supports a large change's direction, and not its size. The other quantities are unchecked. No measured shift was compared for Ge. No measured shift was compared for Ra.", "limits": "There is no silicon channel, gate metal or fixed charge, and the layer was put at the interface by hand. The potentials have no explicit long-range electrostatics. PET-MAD's energies favour large dipoles more than r²SCAN's do, so it probably exaggerates differences between layers. The slab's free faces can set its gap. The melt's height is fixed by an assumed volume for each oxide, which the added thickness mostly repeats.", "note": "This is one small glass. Its step scatters from glass to glass by 0.6 to 1.2 V, depending on the layer, so only the mean of many is a prediction. A state's shares are as the DFT code divides it among the atoms, and another division would give other shares.", "zero_of_the_shifts": "The blank only adds HfO₂ to HfO₂, which should shift nothing, yet its vacuum step lies 0.26 ± 0.05 V from that of the stack with no layer, for an unknown cause. So the zero of these shifts is unsure by about that much, and those from the blank were mostly more negative than the measured ones.", "threshold_shift_of_all_cells_V": {"mean": -0.895, "standard_error": 0.082, "cells": 118, "mean_from_the_stack_with_no_layer": -0.644}, "r2SCAN": {"vacuum_step_hafnia_less_silica_eV": 0.347, "slab_gap_eV": 3.076, "highest_filled_state_shares": {"O": 0.95, "Si": 0.0, "Hf": 0.05, "Ra": 0.0, "Ge": 0.0}, "lowest_empty_state_shares": {"O": 0.63, "Si": 0.07, "Hf": 0.03, "Ra": 0.08, "Ge": 0.2}, "threshold_shift_V": -1.964, "largest_force_left_eV_per_angstrom": 0.06, "dopants": {"Ge": {"effective_coordination_number": 3.73, "oxygen_bond_angstrom": 1.752, "share_of_its_oxygens_on_Si": 0.38, "share_of_its_oxygens_on_Hf": 0.31}, "Ra": {"effective_coordination_number": 5.44, "oxygen_bond_angstrom": 2.757, "share_of_its_oxygens_on_Si": 0.1, "share_of_its_oxygens_on_Hf": 0.75}}, "Si_O_Si_bridges": 45, "oxygens_on_one_Si": 6, "O_O_bonds": 0}, "structure_from_the_learned_potentials": {"cell_angstrom": [10.5, 10.5, 30.0], "elements": "O O O O Si O Si O O O O O Si O O Si Si Si O Si Si O O O Si O Si O O Si O O O Si O O O O O Si Si O O Si O O O O O Si Si O O O O O O Si Si O Si O O O Si Si O O Si O O Si O O Hf Hf O O O O O O O O O Hf Hf O Hf O Hf Hf Hf Hf O O Hf O Hf O O O O O O O O Hf Hf O Hf Hf Hf O O O Hf O O O O O O Hf O Hf O O O O O O Hf Hf O O O Hf O O O O Hf Hf O Ra O O O O O O O Ra Ge O Ra Ge Ge Ra O O Ge O", "tags": "10110000110111101011100100001110110111110001000101110100000011100101001011211212112221121211122221221211121222221122222121121111121221211112221211111111111111111111", "positions_angstrom": [[4.503, 8.169, 10.301], [8.443, 6.073, 8.002], [8.58, 2.831, 12.293], [6.663, 7.437, 11.586], [9.724, 2.888, 8.483], [2.887, 0.908, 8.188], [4.263, 3.494, 7.155], [10.034, 6.24, 5.992], [0.625, 9.395, 10.329], [1.921, 2.373, 13.36], [4.219, 4.968, 6.489], [10.039, 6.273, 10.64], [3.407, 1.859, 9.433], [5.205, 5.638, 10.395], [0.522, 3.891, 11.621], [7.697, 0.242, 6.013], [10.394, 10.209, 11.536], [8.454, 5.959, 6.369], [6.714, 1.652, 11.15], [1.344, 2.537, 11.74], [6.566, 5.819, 11.252], [3.634, 6.554, 8.35], [2.22, 6.694, 6.186], [8.835, 0.171, 11.479], [1.938, 1.7, 7.101], [7.77, 4.581, 5.778], [6.352, 8.117, 6.272], [4.83, 7.526, 6.128], [7.74, 5.271, 10.295], [5.328, 0.987, 11.587], [9.261, 5.255, 13.004], [3.028, 2.708, 6.399], [8.906, 8.754, 9.135], [9.069, 5.61, 9.445], [8.655, 2.882, 7.296], [9.055, 2.051, 9.736], [5.421, 9.908, 12.122], [2.434, 2.44, 10.595], [4.607, 1.796, 12.816], [8.326, 1.702, 11.148], [7.491, 9.409, 8.656], [9.236, 10.458, 5.569], [0.541, 7.594, 8.087], [2.813, 5.976, 12.478], [6.641, 9.567, 5.54], [3.904, 3.24, 8.748], [10.012, 4.357, 9.118], [6.666, 9.665, 10.001], [6.643, 8.289, 7.855], [4.02, 6.656, 9.912], [8.087, 4.137, 13.144], [1.777, 1.103, 15.995], [7.672, 0.173, 7.647], [1.202, 6.045, 12.851], [0.144, 10.117, 7.854], [0.609, 8.67, 5.686], [5.844, 3.1, 6.984], [0.024, 8.908, 8.935], [0.727, 7.261, 6.486], [7.322, 1.73, 5.461], [10.499, 5.41, 11.965], [0.226, 9.251, 12.779], [2.768, 6.314, 10.872], [1.306, 0.767, 5.929], [0.179, 10.134, 6.224], [5.836, 8.73, 11.022], [0.671, 2.4, 7.902], [7.91, 3.692, 14.699], [3.73, 6.478, 6.753], [7.495, 7.1, 5.726], [4.447, 0.947, 10.244], [7.357, 3.101, 6.367], [10.42, 3.703, 18.879], [2.458, 4.233, 18.531], [7.482, 7.156, 24.111], [1.312, 3.753, 20.366], [10.313, 5.376, 20.872], [8.63, 1.906, 24.539], [3.843, 3.232, 15.269], [8.956, 3.658, 22.726], [7.563, 5.447, 20.637], [5.034, 8.901, 20.829], [3.379, 5.403, 24.536], [0.982, 3.654, 22.533], [0.943, 8.906, 24.492], [1.436, 0.334, 20.425], [9.32, 1.951, 19.05], [8.631, 8.904, 24.539], [6.296, 3.774, 20.404], [6.23, 3.658, 22.526], [3.777, 8.824, 18.941], [1.238, 9.987, 17.167], [1.26, 7.177, 20.447], [7.482, 3.656, 24.113], [3.385, 8.91, 24.535], [6.189, 8.908, 24.48], [4.821, 8.908, 23.006], [7.899, 3.364, 19.305], [10.073, 8.907, 23.017], [3.384, 1.907, 24.535], [2.95, 8.889, 16.888], [3.701, 3.656, 22.718], [8.39, 9.116, 14.587], [0.859, 8.977, 15.304], [7.587, 8.843, 20.654], [3.706, 7.157, 22.726], [5.383, 10.159, 18.572], [4.821, 1.908, 23.006], [7.485, 0.155, 24.112], [0.94, 1.908, 24.494], [10.073, 1.908, 23.018], [2.235, 3.655, 24.116], [6.334, 10.469, 20.34], [9.82, 9.226, 17.411], [8.954, 7.16, 22.721], [6.185, 5.407, 24.483], [2.235, 7.156, 24.117], [6.232, 7.155, 22.524], [0.984, 7.159, 22.532], [7.901, 7.129, 18.813], [3.705, 0.159, 22.719], [5.205, 4.108, 18.781], [9.084, 5.082, 17.022], [2.24, 0.156, 24.118], [8.068, 0.301, 19.169], [6.461, 7.169, 20.37], [10.404, 6.978, 18.92], [0.325, 0.62, 18.706], [5.584, 1.863, 20.719], [0.937, 5.411, 24.484], [2.404, 5.458, 20.798], [8.627, 5.409, 24.536], [4.818, 5.406, 23.008], [3.818, 5.528, 19.3], [6.189, 1.909, 24.479], [5.087, 7.151, 18.849], [2.395, 8.917, 20.532], [9.023, 5.326, 19.222], [2.617, 0.029, 18.688], [8.958, 0.156, 22.726], [0.983, 0.156, 22.537], [6.232, 0.156, 22.526], [9.114, 8.699, 19.225], [10.069, 5.41, 23.012], [2.404, 2.062, 20.457], [3.842, 2.193, 17.756], [0.582, 1.152, 11.669], [2.54, 7.075, 18.772], [10.276, 1.881, 20.876], [5.062, 5.466, 20.932], [8.803, 2.116, 16.935], [3.583, 6.953, 13.442], [6.71, 4.854, 12.579], [1.185, 6.066, 16.542], [3.701, 3.097, 13.62], [0.186, 3.514, 15.329], [7.331, 10.355, 16.52], [0.802, 1.955, 14.851], [9.99, 9.542, 14.369], [3.261, 9.283, 14.168], [10.023, 0.888, 14.381], [3.407, 4.429, 12.55], [9.008, 3.628, 16.1], [10.374, 8.917, 20.783]]}, "structure_after_r2SCAN": {"cell_angstrom": [10.5, 10.5, 30.0], "elements": "O O O O Si O Si O O O O O Si O O Si Si Si O Si Si O O O Si O Si O O Si O O O Si O O O O O Si Si O O Si O O O O O Si Si O O O O O O Si Si O Si O O O Si Si O O Si O O Si O O Hf Hf O O O O O O O O O Hf Hf O Hf O Hf Hf Hf Hf O O Hf O Hf O O O O O O O O Hf Hf O Hf Hf Hf O O O Hf O O O O O O Hf O Hf O O O O O O Hf Hf O O O Hf O O O O Hf Hf O Ra O O O O O O O Ra Ge O Ra Ge Ge Ra O O Ge O", "tags": "10110000110111101011100100001110110111110001000101110100000011100101001011211212112221121211122221221211121222221122222121121111121221211112221211111111111111111111", "positions_angstrom": [[4.537, 8.202, 10.246], [8.443, 6.073, 8.002], [8.582, 2.877, 12.296], [6.649, 7.457, 11.603], [9.724, 2.888, 8.483], [2.887, 0.908, 8.188], [4.263, 3.494, 7.155], [10.034, 6.24, 5.992], [0.6, 9.415, 10.328], [1.975, 2.46, 13.332], [4.219, 4.968, 6.489], [10.098, 6.322, 10.568], [3.423, 1.855, 9.435], [5.226, 5.666, 10.36], [0.567, 3.947, 11.57], [7.697, 0.242, 6.013], [10.432, 10.267, 11.561], [8.454, 5.959, 6.369], [6.74, 1.67, 11.125], [1.388, 2.595, 11.736], [6.568, 5.846, 11.249], [3.634, 6.554, 8.35], [2.22, 6.694, 6.186], [8.865, 0.212, 11.499], [1.938, 1.7, 7.101], [7.77, 4.581, 5.778], [6.352, 8.117, 6.272], [4.83, 7.526, 6.128], [7.763, 5.33, 10.298], [5.352, 1.005, 11.546], [9.25, 5.339, 12.863], [3.028, 2.708, 6.399], [8.906, 8.739, 9.098], [9.09, 5.629, 9.444], [8.655, 2.882, 7.296], [9.051, 2.065, 9.726], [5.438, 9.937, 12.103], [2.503, 2.456, 10.611], [4.596, 1.818, 12.728], [8.351, 1.732, 11.163], [7.491, 9.409, 8.656], [9.236, 10.458, 5.569], [0.541, 7.594, 8.087], [2.83, 6.072, 12.459], [6.641, 9.567, 5.54], [3.904, 3.24, 8.748], [10.012, 4.357, 9.118], [6.7, 9.668, 10.007], [6.643, 8.289, 7.855], [4.036, 6.685, 9.906], [8.11, 4.216, 13.119], [1.876, 1.42, 15.98], [7.672, 0.173, 7.647], [1.22, 6.114, 12.811], [0.144, 10.117, 7.854], [0.609, 8.67, 5.686], [5.844, 3.1, 6.984], [0.024, 8.908, 8.935], [0.727, 7.261, 6.486], [7.322, 1.73, 5.461], [10.547, 5.467, 11.915], [0.321, 9.382, 12.825], [2.774, 6.361, 10.838], [1.306, 0.767, 5.929], [0.179, 10.134, 6.224], [5.843, 8.75, 11.024], [0.671, 2.4, 7.902], [8.003, 3.896, 14.698], [3.73, 6.478, 6.753], [7.495, 7.1, 5.726], [4.5, 0.942, 10.179], [7.357, 3.101, 6.367], [10.654, 4.148, 18.775], [2.683, 4.675, 18.478], [7.736, 7.609, 24.035], [1.55, 4.184, 20.274], [10.549, 5.829, 20.774], [8.883, 2.36, 24.462], [4.167, 3.253, 15.161], [9.21, 4.111, 22.65], [7.8, 5.897, 20.558], [5.26, 9.349, 20.748], [3.633, 5.856, 24.46], [1.236, 4.107, 22.457], [1.197, 9.359, 24.415], [1.66, 0.748, 20.364], [9.563, 2.385, 18.986], [8.885, 9.358, 24.463], [6.53, 4.218, 20.322], [6.484, 4.112, 22.45], [3.988, 9.244, 18.875], [1.401, 10.316, 17.14], [1.481, 7.608, 20.372], [7.736, 4.11, 24.036], [3.639, 9.363, 24.459], [6.443, 9.361, 24.404], [5.075, 9.362, 22.929], [8.161, 3.806, 19.273], [10.327, 9.36, 22.94], [3.638, 2.36, 24.459], [3.143, 9.234, 16.839], [3.955, 4.11, 22.642], [8.497, 9.245, 14.609], [1.026, 9.19, 15.327], [7.801, 9.309, 20.558], [3.959, 7.61, 22.65], [5.577, 10.598, 18.477], [5.075, 2.362, 22.929], [7.739, 0.608, 24.036], [1.194, 2.361, 24.417], [10.326, 2.361, 22.942], [2.488, 4.108, 24.04], [6.533, 10.93, 20.242], [9.901, 9.699, 17.279], [9.208, 7.613, 22.644], [6.438, 5.86, 24.407], [2.488, 7.61, 24.04], [6.485, 7.608, 22.448], [1.238, 7.612, 22.456], [8.126, 7.581, 18.75], [3.958, 0.612, 22.643], [5.45, 4.559, 18.709], [9.237, 5.472, 16.909], [2.493, 0.609, 24.041], [8.234, 0.799, 19.104], [6.69, 7.616, 20.291], [10.622, 7.458, 18.828], [0.46, 0.9, 18.712], [5.79, 2.316, 20.638], [1.191, 5.864, 24.408], [2.64, 5.884, 20.752], [8.881, 5.862, 24.459], [5.072, 5.859, 22.931], [4.046, 5.949, 19.244], [6.442, 2.362, 24.403], [5.306, 7.577, 18.783], [2.628, 9.338, 20.486], [9.239, 5.774, 19.144], [2.784, 0.412, 18.606], [9.211, 0.61, 22.65], [1.237, 0.609, 22.46], [6.486, 0.609, 22.45], [9.317, 9.184, 19.151], [10.322, 5.863, 22.935], [2.626, 2.481, 20.35], [4.089, 2.542, 17.773], [0.592, 1.233, 11.589], [2.76, 7.493, 18.728], [10.53, 2.347, 20.8], [5.307, 5.912, 20.863], [9.094, 2.497, 16.9], [3.612, 7.087, 13.359], [6.7, 4.863, 12.55], [1.378, 6.436, 16.597], [3.786, 3.178, 13.556], [0.3, 3.805, 15.157], [7.538, 10.816, 16.422], [0.821, 2.17, 14.844], [10.102, 9.68, 14.443], [3.423, 9.444, 14.221], [10.085, 1.044, 14.401], [3.421, 4.521, 12.525], [9.19, 3.997, 16.037], [10.595, 9.35, 20.716]]}, "run_times": ["melt and quench of 2 cells with the learned potential PET-MAD, 64 runs (164 atoms): 2,034 to 4,594 s each on 4 vCPUs (AMD EPYC, Intel Xeon).", "r²SCAN relaxation, 128 runs (164 atoms): 271 to 3,019 s each on 16 vCPUs (AMD EPYC, Intel Xeon).", "HSE06 single point, 4 runs (164 atoms): 438 to 837 s each on 16 vCPUs (AMD EPYC, Intel Xeon)."]}